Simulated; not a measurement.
{"formula": "Cs5Mn2S6", "space_group": "C2/c", "property": "Bader charges", "method": {"name": "r²SCAN+rVV10, with Bader's analysis of the density", "program": "our DFT code", "known_error": "In our tests on over 100 crystals, our DFT code's and VASP's mean charges of an element differed by 0.01 e in the median, and by about 0.3 e at most, in perchlorates, where our DFT code's match a calculation with all the electrons."}, "notes": ["Sites are numbered by element in the order of the structure's list, and are given only where an element's atoms differ by 0.05 e or more.", "A Bader charge is not an oxidation state: in a salt it's usually smaller, and in an alloy it also counts how the atoms share the space.", "Our own script averages the atoms' charges, and gives any maximum of the density on a bond between two like atoms of a non-metal or metalloid to those atoms.", "Electrons between the atoms, as in an electride, count as an atom's unless the density has a maximum there.", "The remaining notes are on the crystal's structure and ground state.", "r²SCAN+rVV10 can give a metal moments that are too large, or that the real one lacks, and can choose the wrong order."], "caution": "The crystal's structure or ground state is in some doubt; see the notes after the results.", "structure": {"cell": {"a": 13.343, "b": 7.138, "c": 18.615, "beta": 101.85}, "sites": [["Cs", "4e", 0, 0.0043, 0.25], ["Cs", "8f", 0.0415, 0.2505, 0.9944], ["Cs", "8f", 0.1721, 0.5424, 0.6979], ["Mn", "8f", 0.2287, 0.3525, 0.4275], ["S", "8f", 0.0827, 0.4319, 0.3583], ["S", "8f", 0.1607, 0.0473, 0.6365], ["S", "8f", 0.2277, 0.0429, 0.4558]], "relaxed_in": "r²SCAN+rVV10", "starting_structure": "a calculated one from the Alexandria database"}, "values": {"mean_charges_e": {"Cs": 0.8, "Mn": 1.21, "S": -1.07}, "charges_of_unlike_sites_e": {"S1": -1.06, "S2": -1.1, "S3": -1.04}, "mean_basin_volumes_Å3": {"Cs": 38.3, "Mn": 11.9, "S": 36.1}}, "ground_state": {"method": "r²SCAN+rVV10", "program": "our DFT code", "energy_above_hull_meV_per_atom": 68, "magnetic_order": "antiferromagnetic", "kind_of_order_is_decided_in_this_method": false}, "notes_on_the_results": {"notes": ["The remaining notes are on the crystal's structure and ground state.", "The crystal's relaxation moved far from the starting structure.", "Started from a learned potential's guess instead, DFT relaxes the crystal into another form, with space group P1 and 33.22 Å³ per atom, which is 8 meV per atom lower, and which the energy above the hull doesn't count.", "The magnetic order is undecided, since a start with parallel spins from this structure ends lower.", "Relaxed from the crystal's structure, a start with parallel spins ends as low or lower, so the magnetic order is in doubt.", "The ground state's Fermi level lies about 0.1 eV below a gap of about 0.4 eV, with 4 holes between them for every 52 atoms."]}, "run_times": {"this_property": ["Our DFT code, r²SCAN+rVV10 single point with Bader charges (52 atoms, 60 k-points, spin-polarised): 21 min on 16 vCPUs (Intel Xeon)."]}}